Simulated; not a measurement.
{"material": "amorphous SiO₂/largely crystalline HfO₂ with an oxide layer of 50% Lu and 50% Pa", "family": "dipole layers between amorphous silica and largely crystalline hafnia", "design": {"dopant": "Lu", "codopant": "Pa", "share": 50}, "added_cations_1e14_per_cm2": {"Lu": 3.63, "Pa": 3.63}, "method": "Learned potentials made this structure. NEP89 quenched the two films, and PET-MAD relaxed them, and then, with every mass set to 25 u, melted the middle of the stack at 5000 K, held it at 3200 K for 4.5 ps, cooled it to 1400 K in 9 ps and then to 100 K, and relaxed it. r²SCAN at 500 eV (PAW, Γ point, dipole correction) then relaxed it for up to 12 steps, towards 0.12 eV/Å. Atoms tagged 0 stayed where the potentials put them, and those tagged 2 moved as one body. The undoped stacks' and crystalline oxides' values were calculated beforehand in the DFT code, with the same PAW files. A threshold shift is the vacuum step of a blank, which is the same stack with a layer of HfO₂, less this stack's.", "check_against_measurements": "This method missed its check: for six elements, differences between mean shifts were 0.32 V off, where 0.25 was allowed and predicting no change gives 0.44. That supports a large change's direction, and not its size. The other quantities are unchecked. No measured shift was compared for Lu. No measured shift was compared for Pa.", "limits": "There is no silicon channel, gate metal or fixed charge, and the layer was put at the interface by hand. The potentials have no explicit long-range electrostatics. PET-MAD's energies favour large dipoles more than r²SCAN's do, so it probably exaggerates differences between layers. The slab's free faces can set its gap. The melt's height is fixed by an assumed volume for each oxide, which the added thickness mostly repeats.", "note": "This is one small glass. Its step scatters from glass to glass by 0.6 to 1.2 V, depending on the layer, so only the mean of many is a prediction. A state's shares are as the DFT code divides it among the atoms, and another division would give other shares.", "zero_of_the_shifts": "The blank only adds HfO₂ to HfO₂, which should shift nothing, yet its vacuum step lies 0.26 ± 0.05 V from that of the stack with no layer, for an unknown cause. So the zero of these shifts is unsure by about that much, and those from the blank were mostly more negative than the measured ones.", "threshold_shift_of_all_cells_V": {"mean": 0.011, "standard_error": 0.061, "cells": 128, "mean_from_the_stack_with_no_layer": 0.276}, "r2SCAN": {"vacuum_step_hafnia_less_silica_eV": -0.953, "slab_gap_eV": 2.71, "highest_filled_state_shares": {"Si": 0.0, "O": 0.95, "Hf": 0.05, "Pa": 0.0, "Lu": 0.0}, "lowest_empty_state_shares": {"Si": 0.0, "O": 0.09, "Hf": 0.0, "Pa": 0.9, "Lu": 0.0}, "threshold_shift_V": -0.575, "largest_force_left_eV_per_angstrom": 0.094, "dopants": {"Lu": {"effective_coordination_number": 5.19, "oxygen_bond_angstrom": 2.227, "share_of_its_oxygens_on_Si": 0.64, "share_of_its_oxygens_on_Hf": 0.41}, "Pa": {"effective_coordination_number": 5.67, "oxygen_bond_angstrom": 2.193, "share_of_its_oxygens_on_Si": 0.14, "share_of_its_oxygens_on_Hf": 0.67}}, "Si_O_Si_bridges": 41, "oxygens_on_one_Si": 14, "O_O_bonds": 0}, "structure_from_the_learned_potentials": {"cell_angstrom": [10.5, 10.5, 30.0], "elements": "Si O O O O O O O O O Si O Si O O Si Si Si O O O O Si O O O O O Si O O Si O O O Si Si O O O O O O O O Si O Si O O Si Si Si O Si Si Si Si O O Si O O Si O O O Si O O Si O O O Hf Hf Hf O O Hf Hf O O O O Hf O O O Hf O O Hf O O O Hf O O Hf Hf Hf O Hf O O O O Hf O Hf O O O Hf Hf O O O O Hf O Hf O Hf O O O O Hf O O O O O O O Hf O O O O Hf Hf O Pa Pa O O O O Lu O Lu O Lu Lu O O O O Pa O O O Pa O O", "tags": "101111111000101100001001001001001111110001001000101111111000110011000111211211111111222211121212121221211221222221112122212122121222112111211222111111111111111111111111", "positions_angstrom": [[7.468, 9.311, 16.248], [1.604, 3.578, 8.876], [8.55, 1.524, 10.288], [2.904, 3.281, 11.197], [7.851, 8.264, 15.076], [8.429, 9.552, 9.896], [7.376, 0.043, 12.427], [3.457, 5.36, 12.942], [5.318, 9.647, 10.987], [5.848, 6.997, 9.239], [1.526, 3.075, 7.343], [8.261, 9.441, 5.612], [8.133, 1.431, 11.871], [1.726, 1.472, 7.278], [0.307, 5.428, 17.007], [0.163, 6.01, 15.511], [8.939, 3.014, 6.258], [4.393, 4.19, 7.285], [9.164, 0.213, 7.735], [5.529, 4.785, 6.227], [3.742, 1.066, 10.503], [5.599, 0.946, 6.441], [9.341, 0.075, 6.118], [9.332, 8.472, 12.168], [7.541, 5.536, 7.796], [2.897, 3.779, 6.68], [1.56, 5.305, 14.809], [0.413, 10.182, 5.856], [8.28, 0.438, 9.056], [3.669, 6.648, 10.618], [4.138, 5.215, 8.518], [7.196, 8.347, 6.244], [0.353, 2.818, 11.038], [6.34, 8.026, 12.743], [0.627, 0.262, 10.297], [0.471, 1.283, 11.544], [1.275, 9.376, 9.697], [2.82, 2.218, 15.744], [1.435, 9.415, 8.096], [3.192, 10.084, 6.207], [8.231, 4.339, 5.555], [9.662, 1.016, 12.512], [5.116, 2.912, 7.981], [6.744, 0.899, 8.77], [8.424, 6.959, 9.988], [7.1, 5.345, 6.237], [7.702, 2.66, 7.282], [7.386, 6.855, 8.74], [2.775, 9.194, 10.275], [7.171, 6.848, 5.556], [1.54, 3.751, 10.458], [4.859, 5.852, 9.826], [3.226, 1.815, 11.834], [7.426, 2.712, 12.49], [4.121, 10.075, 10.012], [9.207, 8.279, 10.586], [6.012, 9.545, 12.443], [1.708, 10.411, 6.839], [7.702, 8.119, 7.774], [9.097, 1.572, 5.466], [2.593, 6.121, 11.663], [1.887, 7.122, 12.751], [4.488, 10.1, 8.436], [6.295, 1.896, 7.579], [0.254, 8.188, 10.023], [1.843, 1.156, 12.42], [5.653, 8.899, 6.262], [4.717, 10.113, 6.827], [10.487, 3.394, 6.769], [1.418, 5.286, 10.926], [2.596, 6.327, 14.018], [5.546, 4.771, 10.764], [4.757, 5.972, 24.533], [1.242, 7.552, 18.533], [5.359, 9.572, 18.721], [6.196, 9.475, 23.007], [0.251, 5.782, 19.032], [6.491, 2.434, 20.81], [1.123, 6.271, 20.818], [7.943, 0.722, 20.423], [10.194, 9.106, 18.906], [0.166, 2.41, 17.047], [3.065, 6.089, 17.144], [3.984, 6.191, 20.041], [2.315, 5.974, 24.482], [0.945, 2.474, 23.001], [10.008, 9.473, 24.533], [5.081, 0.724, 22.715], [6.903, 5.948, 20.883], [5.333, 2.424, 18.862], [8.948, 9.449, 20.51], [10.33, 7.724, 22.719], [1.508, 0.845, 16.551], [5.082, 7.723, 22.72], [3.845, 9.721, 20.15], [10.331, 4.224, 22.717], [9.002, 1.129, 16.812], [2.315, 2.474, 24.475], [9.23, 7.284, 19.234], [8.861, 4.222, 24.11], [6.198, 2.473, 23.012], [7.706, 4.073, 20.44], [10.008, 5.973, 24.533], [7.609, 7.799, 20.402], [1.189, 9.451, 20.548], [5.081, 4.222, 22.719], [2.357, 0.721, 22.52], [1.823, 1.303, 18.564], [0.946, 5.974, 23.007], [2.315, 9.477, 24.48], [3.609, 4.221, 24.108], [7.566, 2.476, 24.489], [7.609, 4.219, 22.526], [4.674, 0.896, 17.517], [0.119, 2.613, 19.25], [2.339, 8.128, 16.662], [7.609, 0.729, 22.526], [9.327, 4.405, 19.275], [7.608, 7.723, 22.525], [4.756, 9.473, 24.531], [3.609, 0.722, 24.105], [10.294, 0.402, 15.42], [6.195, 5.972, 23.009], [1.436, 4.141, 18.907], [3.61, 7.722, 24.109], [7.566, 9.477, 24.48], [6.421, 9.505, 20.767], [2.359, 4.225, 22.521], [9.572, 0.77, 18.793], [8.86, 7.723, 24.109], [10.009, 2.472, 24.53], [10.33, 0.723, 22.715], [5.17, 10.043, 13.769], [6.402, 5.324, 13.886], [4.756, 2.471, 24.534], [4.21, 3.817, 17.795], [6.745, 0.762, 18.787], [2.566, 0.883, 20.378], [7.566, 5.974, 24.482], [6.204, 5.922, 16.411], [1.033, 9.591, 17.413], [2.358, 7.723, 22.525], [0.946, 9.474, 23.005], [8.861, 0.723, 24.11], [5.798, 2.83, 15.079], [2.678, 7.79, 20.261], [7.403, 4.306, 15.383], [4.304, 2.047, 12.988], [9.254, 5.451, 14.954], [6.456, 4.183, 18.849], [5.916, 9.105, 16.622], [5.819, 7.377, 14.639], [9.003, 2.414, 20.623], [2.215, 4.096, 16.928], [3.801, 8.322, 18.086], [5.563, 3.818, 12.57], [9.103, 9.616, 13.855], [0.629, 7.564, 15.48], [8.03, 2.901, 16.702], [6.273, 7.737, 18.878], [7.612, 0.285, 15.495], [4.6, 1.003, 15.305], [3.999, 2.142, 20.196], [2.969, 9.998, 15.758], [3.53, 7.293, 14.908], [4.978, 5.866, 18.188], [8.596, 9.439, 17.415], [1.118, 2.21, 20.916]]}, "structure_after_r2SCAN": {"cell_angstrom": [10.5, 10.5, 30.0], "elements": "Si O O O O O O O O O Si O Si O O Si Si Si O O O O Si O O O O O Si O O Si O O O Si Si O O O O O O O O Si O Si O O Si Si Si O Si Si Si Si O O Si O O Si O O O Si O O Si O O O Hf Hf Hf O O Hf Hf O O O O Hf O O O Hf O O Hf O O O Hf O O Hf Hf Hf O Hf O O O O Hf O Hf O O O Hf Hf O O O O Hf O Hf O Hf O O O O Hf O O O O O O O Hf O O O O Hf Hf O Pa Pa O O O O Lu O Lu O Lu Lu O O O O Pa O O O Pa O O", "tags": "101111111000101100001001001001001111110001001000101111111000110011000111211211111111222211121212121221211221222221112122212122121222112111211222111111111111111111111111", "positions_angstrom": [[7.632, 9.259, 16.155], [1.604, 3.578, 8.876], [8.574, 1.558, 10.248], [2.919, 3.287, 11.206], [8.022, 8.232, 14.97], [8.43, 9.556, 9.894], [7.408, 0.086, 12.346], [3.563, 5.373, 12.851], [5.322, 9.667, 10.949], [5.848, 6.997, 9.239], [1.526, 3.075, 7.343], [8.261, 9.441, 5.612], [8.154, 1.477, 11.826], [1.726, 1.472, 7.278], [0.508, 5.386, 16.899], [0.374, 5.938, 15.398], [8.939, 3.014, 6.258], [4.393, 4.19, 7.285], [9.164, 0.213, 7.735], [5.529, 4.785, 6.227], [3.72, 1.079, 10.44], [5.599, 0.946, 6.441], [9.341, 0.075, 6.118], [9.389, 8.477, 12.127], [7.541, 5.536, 7.796], [2.897, 3.779, 6.68], [1.763, 5.209, 14.71], [0.413, 10.182, 5.856], [8.28, 0.438, 9.056], [3.691, 6.685, 10.566], [4.138, 5.215, 8.518], [7.196, 8.347, 6.244], [0.367, 2.85, 11.033], [6.49, 8.031, 12.601], [0.605, 0.268, 10.273], [0.48, 1.308, 11.504], [1.268, 9.378, 9.691], [2.998, 2.165, 15.638], [1.435, 9.415, 8.096], [3.192, 10.084, 6.207], [8.231, 4.339, 5.555], [9.674, 1.072, 12.482], [5.116, 2.912, 7.981], [6.744, 0.899, 8.77], [8.431, 6.953, 9.977], [7.1, 5.345, 6.237], [7.702, 2.66, 7.282], [7.386, 6.855, 8.74], [2.761, 9.205, 10.295], [7.171, 6.848, 5.556], [1.56, 3.773, 10.453], [4.869, 5.853, 9.803], [3.23, 1.798, 11.792], [7.461, 2.761, 12.461], [4.104, 10.075, 9.997], [9.218, 8.274, 10.556], [6.09, 9.542, 12.357], [1.708, 10.411, 6.839], [7.702, 8.119, 7.774], [9.097, 1.572, 5.466], [2.64, 6.141, 11.615], [1.983, 7.138, 12.726], [4.488, 10.1, 8.436], [6.295, 1.896, 7.579], [0.259, 8.175, 9.985], [1.846, 1.15, 12.381], [5.653, 8.899, 6.262], [4.717, 10.113, 6.827], [10.487, 3.394, 6.769], [1.451, 5.312, 10.901], [2.727, 6.334, 13.964], [5.56, 4.762, 10.719], [5.039, 5.943, 24.379], [1.514, 7.521, 18.426], [5.602, 9.55, 18.592], [6.478, 9.446, 22.852], [0.495, 5.747, 18.912], [6.741, 2.402, 20.642], [1.399, 6.24, 20.675], [8.198, 0.688, 20.275], [10.436, 9.074, 18.793], [0.332, 2.362, 16.94], [3.329, 6.035, 17.009], [4.262, 6.191, 19.871], [2.597, 5.945, 24.328], [1.227, 2.445, 22.847], [10.29, 9.445, 24.379], [5.363, 0.696, 22.561], [7.164, 5.926, 20.728], [5.577, 2.402, 18.714], [9.196, 9.414, 20.386], [10.612, 7.695, 22.564], [1.657, 0.803, 16.427], [5.364, 7.694, 22.565], [4.092, 9.692, 20.016], [10.613, 4.196, 22.563], [9.143, 1.105, 16.722], [2.597, 2.445, 24.32], [9.487, 7.255, 19.095], [9.143, 4.193, 23.956], [6.48, 2.445, 22.857], [7.942, 4.048, 20.298], [10.29, 5.944, 24.378], [7.861, 7.77, 20.246], [1.448, 9.419, 20.411], [5.363, 4.194, 22.564], [2.639, 0.692, 22.365], [2.031, 1.227, 18.418], [1.228, 5.946, 22.853], [2.597, 9.448, 24.325], [3.891, 4.192, 23.953], [7.848, 2.448, 24.335], [7.891, 4.19, 22.372], [4.929, 0.884, 17.368], [0.349, 2.58, 19.129], [2.584, 8.104, 16.559], [7.891, 0.7, 22.372], [9.576, 4.392, 19.185], [7.89, 7.694, 22.371], [5.038, 9.444, 24.376], [3.891, 0.693, 23.95], [10.418, 0.38, 15.311], [6.477, 5.944, 22.854], [1.667, 4.096, 18.772], [3.892, 7.693, 23.954], [7.848, 9.448, 24.325], [6.677, 9.491, 20.6], [2.641, 4.196, 22.366], [9.795, 0.72, 18.67], [9.142, 7.694, 23.955], [10.291, 2.443, 24.376], [10.612, 0.694, 22.561], [5.275, 9.977, 13.714], [6.532, 5.334, 13.714], [5.038, 2.442, 24.379], [4.446, 3.781, 17.659], [7.008, 0.742, 18.613], [2.804, 0.841, 20.23], [7.848, 5.946, 24.327], [6.437, 5.837, 16.243], [1.202, 9.524, 17.233], [2.64, 7.694, 22.37], [1.228, 9.445, 22.851], [9.143, 0.694, 23.955], [5.9, 2.868, 14.887], [2.933, 7.765, 20.129], [7.578, 4.258, 15.126], [4.339, 1.964, 12.929], [9.477, 5.405, 14.797], [6.684, 4.176, 18.704], [6.078, 9.03, 16.501], [6.004, 7.357, 14.502], [9.243, 2.384, 20.48], [2.452, 4.049, 16.804], [4.035, 8.261, 18.001], [5.512, 3.83, 12.533], [9.208, 9.651, 13.783], [0.932, 7.466, 15.352], [8.197, 2.871, 16.459], [6.533, 7.716, 18.723], [7.728, 0.248, 15.412], [4.777, 0.995, 15.198], [4.247, 2.081, 20.032], [3.187, 9.998, 15.684], [3.73, 7.274, 14.805], [5.241, 5.83, 18.038], [8.768, 9.399, 17.308], [1.376, 2.173, 20.766]]}, "run_times": ["melt and quench of 2 cells with the learned potential PET-MAD, 64 runs (168 atoms): 2,762 to 5,632 s each on 4 vCPUs (AMD EPYC, Intel Xeon).", "r²SCAN relaxation, 128 runs (168 atoms): 359 to 2,607 s each on 16 vCPUs (AMD EPYC, Intel Xeon).", "HSE06 single point, 4 runs (168 atoms): 468 to 1,078 s each on 16 vCPUs (AMD EPYC, Intel Xeon)."]}